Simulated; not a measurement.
{"formula": "CaCuF4", "space_group": "Pnc2", "property": "Bader charges", "method": {"name": "r²SCAN+U (U = 3 eV on Cu), with Bader's analysis of the density", "program": "our DFT code", "known_error": "In our tests on over 100 crystals, our DFT code's and VASP's mean charges of an element differed by 0.01 e in the median, and by about 0.3 e at most, in perchlorates, where our DFT code's match a calculation with all the electrons."}, "notes": ["A Bader charge is not an oxidation state: in a salt it's usually smaller, and in an alloy it also counts how the atoms share the space.", "Our own script averages the atoms' charges, and gives any maximum of the density on a bond between two like atoms of a non-metal or metalloid to those atoms.", "The remaining notes are on the crystal's structure and ground state.", "In our tests on five chlorides and bromides, the gap in r²SCAN with a U was up to 1.5 eV too narrow. We have tested no fluoride, whose gap may be several eV too narrow.", "r²SCAN+U can choose the wrong magnetic order, or give one to a crystal that really has none."], "caution": "The crystal's structure or ground state is in some doubt; see the notes after the results.", "values": {"mean_charges_e": {"Ca": 1.7, "Cu": 1.45, "F": -0.79}, "mean_basin_volumes_Å3": {"Ca": 11.4, "Cu": 9.4, "F": 13.5}}, "structure": {"cell": {"a": 5.19, "b": 5.398, "c": 5.344}, "sites": [["Ca", "2a", 0, 0, 0], ["Cu", "2b", 0.5, 0, 0.4113], ["F", "4c", 0.2027, 0.178, 0.3463], ["F", "4c", 0.3007, 0.7191, 0.1819]], "relaxed_in": "r²SCAN+U (U = 3 eV on Cu)", "starting_structure": "a calculated one from the Alexandria database"}, "ground_state": {"method": "r²SCAN+U", "program": "our DFT code", "energy_above_hull_meV_per_atom": 73, "magnetic_order": "ferromagnetic", "kind_of_order_is_decided_in_this_method": false}, "notes_on_the_results": {"notes": ["The remaining notes are on the crystal's structure and ground state.", "The crystal's relaxation moved far from the starting structure.", "The crystal lies 73 meV per atom above another structure of this formula, a measured one (COD 1534090) in space group I4/mcm.", "The magnetic order is undecided, since the lowest states are too close to rank with confidence.", "The gap depends on the order: in r²SCAN+U and on the same k-points, another state, with opposed spins and no net moment, has a gap that is 0.05 eV wider."]}, "run_times": {"this_property": ["Our DFT code, r²SCAN+U single point with Bader charges (12 atoms, 256 k-points, spin-polarised): 88 s on 4 vCPUs (AMD EPYC)."]}}